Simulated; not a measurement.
{"material": "Fd-3m LaNi₂(111) on Immm CsS(010)", "family": "metals on semiconductors and insulators", "design": {"substrate": "CsS", "film": "LaNi2", "fit": 1}, "method": "One abrupt interface between two stoichiometric slabs in vacuum, at 0 K, with the film strained to the substrate. Indices are on the axes of each space group's standard setting. Each crystal was relaxed beforehand in r²SCAN+rVV10 in VASP. The learned potential PET-MAD ranked its faces and endings, and with D3 chose the arrangement, and but for magnetic metals and some other magnets set the film's thinning and inner displacements and each slab's far face, which DFT holds as they are. r²SCAN+rVV10 in our DFT code (PAW, 480 eV, dipole correction) relaxed up to 6 Å on each side of the interface, and the same atoms of each slab alone, for up to three pairs of endings. The values are those of the pair with the highest work of separation less the cost of its two cuts, which is the potential's less what the bare slabs gain in DFT. That pair's bare film is then compared, by its shape, with a table, made once beforehand, of the substrates that this library's calculations relaxed for the same cut of its face. Here the most like of them lies clearly above the lowest in a cell that tiles this one, of those with no more paired anions. So the film is also started from that lowest slab, strained to fit, and relaxed and run in the same way as the search's. It ends 0.19 J/m² lower, so the work of separation, the film's bare levels and the dipole are that film's. Band edges are those of the unstrained bulk crystals in HSE06, plus any spin–orbit shift, lined up by the atoms' potentials in each slab's middle, and followed to the interface along any field there. The spin–orbit shifts of CsS are from r²SCAN in VASP.", "check_against_measurements": {"summary": "The barriers were compared with published measurements on 249 pairs, whatever face was measured and with a pair's two barriers related by its measured gap, and were 0.45 eV off for electrons and 0.53 for holes (root mean square), with the largest misses on wide gaps. Their differences between two substrates under one metal beat predicting none, though for electrons only narrowly without the gaps of over 5 eV, but those between two metals on one substrate didn't: they were 0.44 eV off against 0.38, though 70% of those measured at 0.2 eV or more had the right sign. The works were compared with those of 62 pairs, mostly from liquid drops on ceramics or glass and then raised by 28% (the median by which the solid metals' calculated surface energies exceed their liquids' measured surface tensions), and were 0.76 J/m² too high on average, most of all on nitrides, SiC and diamond, and their differences were worse than predicting none (1.04 against 0.54 J/m²). The dipole is unchecked. Where two metals' barriers were calculated to differ by 0.65 eV or more, the measured difference was typically a third of that, so a ranking of metals is the calculation's, and may not hold in real contacts. The 25 electron barriers that were calculated at 0.6 eV or less, with 1.5 eV or more for holes, were 0.5 eV too low on average. About a fifth of the library was added after this comparison: most of its magnets, ordered alloys and semimetals, every crystal of over 24 atoms, and those with Pr, Nd or a noble gas. Eleven electron barriers with those metals, seven of them Cr's, were then 0.77 eV off, or 0.43 without Cr on BN, which was 2.2 eV too low. Three more were stopped unfinished.", "properties": {"electron barrier": {"bar": "missed, with an error in a change of substrate of 0.63 eV, against a bar of 0.40 and 1.31 for predicting no change", "least_change_taken_as_resolved": "0.65 eV"}, "hole barrier": {"bar": "missed, with an error in a change of substrate of 0.80 eV, against a bar of 0.40 and 1.71 for predicting no change", "least_change_taken_as_resolved": "0.8 eV"}}, "failed": {"a barrier's change between two metals on one substrate": "an error of 0.44 eV, against a bar of 0.40 and 0.38 for predicting no change", "work of separation": "an error in a change of 1.04 J/m², against a bar of 0.45 and 0.54 for predicting no change"}}, "known_limit": "Against measurements of liquid metals on crystals with a gap, this method's works of separation did worse than predicting no change. They are those of ideal, clean faces, and can be many times the measured ones, above all on diamond, SiC and nitrides. Our DFT code often warns that a k-mesh, which is shifted off Γ, lacks the crystal's symmetry. For 107 bulk crystals with that warning, the HSE06 gaps were within 0.1 eV of VASP's. Its effect on the slabs is untested.", "warnings": ["Nothing tests how far the two crystals would react in time, or whether this interface could be grown. Other faces, endings or oxygen contents can give very different values."], "caution": "Some of these results are doubtful; see the notes after them.", "substrate": {"formula": "CsS", "space_group": "Immm", "lattice_lengths_A": [5.132, 7.331, 8.886], "face": "(010)", "cells_in_the_ending": 1, "outer_planes_before_relaxing": "S, Cs₂ at 1.1 Å, S at 2.1 Å", "on_the_relaxed_bare_face": "each element's outermost atom lies at a depth of 0.0 Å for S and 1.0 Å for Cs", "hse06_gap_eV": 2.7, "r2scan_rvv10_gap_without_spin_orbit_coupling_eV": 1.91, "spin_orbit_coupling_included": true, "bare_ionisation_energy_eV": 4.11, "bare_electron_affinity_eV": 1.41}, "film": {"formula": "LaNi2", "space_group": "Fd-3m", "lattice_lengths_A": [7.277, 7.277, 7.277], "face": "(111)", "cells_in_the_ending": 1, "outer_planes_before_relaxing": "Ni, La at 0.5 Å, Ni₃ at 2.1 Å", "on_the_relaxed_bare_face": "each element's outermost atom lies at a depth of 0.0 Å for La and 0.7 Å for Ni", "note": "The lattice lengths are the unstrained crystal's, and the bare levels the strained film's.", "bare_work_function_eV": 3.19}, "fit": "2 cells of LaNi₂(111) on 1 of CsS(010), with [10-1] along [100], in 45.6 Å² and 56 atoms; the film is strained by −0.3% and −0.3% in the plane and +0.4% along its normal", "values": {"electron_barrier_eV": 1.08, "hole_barrier_eV": 1.62, "work_of_separation_J_per_m2": null, "shortest_distance_across_A": 2.14, "interface_dipole_eV": 0.7}, "standard_errors": {}, "definitions": {"electron_barrier_eV": "The substrate's conduction edge less the Fermi level.", "hole_barrier_eV": "The Fermi level less the substrate's valence edge.", "work_of_separation_J_per_m2": "The energy to part the interface into two relaxed slabs, with the film still strained.", "shortest_distance_across_A": "The shortest distance between an atom of the substrate and one of the film.", "interface_dipole_eV": "How far joining raises the film's levels against the substrate's, from where a common vacuum level puts them."}, "search": ["CsS ends, before relaxing and in one cell of its face, in S, Cs₂ at 1.1 Å, S at 2.1 Å", "LaNi₂ ends, before relaxing and in one cell of its face, in Ni, La at 0.5 Å, Ni₃ at 2.1 Å"], "other_endings": ["with LaNi₂ ending in La, Ni₃ at 1.6 Å, the search's own cells rank 0.07 J/m² behind in the same DFT, and that pair was taken no further"], "bonding": "shortest distance across 2.14 Å (Ni–S, the film's atom first); contacts within 1.17 times their covalent radii and 0.7 Å of both atoms' shortest: Ni–S 2.2 per nm² at 2.14 Å, La–S 2.2 per nm² at 2.76 Å, Ni–Cs 2.2 per nm² at 3.96 Å", "structure": {"cell_A": [[5.132, 0.0, 0.0], [0.0, 8.886, 0.0], [0.0, 0.0, 44.8]], "symbols": "S Cs Cs S S Cs Cs S S Cs Cs S S Cs Cs S S Cs Cs S La Ni Ni Ni La Ni La Ni Ni Ni La Ni La Ni Ni Ni La Ni La Ni Ni Ni La Ni La Ni Ni Ni La Ni La Ni Ni Ni La Ni", "substrate_atoms": 20, "positions_from_the_learned_potential_A": [[2.57, 4.45, 7.12], [0.01, 6.44, 8.05], [0.01, 2.44, 8.05], [2.57, 4.44, 9.24], [0.0, 8.88, 10.63], [2.57, 2.08, 11.73], [2.57, 6.81, 11.74], [0.0, 8.89, 12.74], [2.57, 4.44, 14.3], [0.0, 6.54, 15.36], [0.0, 2.35, 15.36], [2.57, 4.44, 16.41], [0.0, 0.0, 17.97], [2.56, 2.1, 18.99], [2.58, 6.76, 19.19], [5.12, 0.1, 20.07], [2.61, 5.0, 22.51], [0.23, 7.25, 22.87], [5.1, 2.68, 22.35], [2.51, 1.25, 24.19], [1.57, 6.91, 37.68], [2.83, 4.67, 36.15], [0.3, 4.67, 36.15], [4.13, 6.92, 36.15], [1.56, 6.9, 34.57], [1.56, 3.94, 34.05], [4.13, 5.42, 33.54], [0.28, 3.19, 31.98], [2.84, 3.2, 31.98], [1.56, 5.42, 31.98], [4.09, 5.29, 30.34], [1.6, 6.88, 29.94], [1.49, 4.01, 28.68], [0.43, 6.4, 27.82], [2.96, 6.29, 27.74], [4.06, 3.72, 27.83], [2.47, 4.17, 25.12], [4.57, 5.2, 26.18], [4.13, 2.46, 37.68], [0.27, 0.23, 36.15], [2.87, 0.23, 36.15], [1.57, 2.48, 36.15], [4.13, 2.46, 34.57], [4.13, 8.38, 34.05], [1.56, 0.98, 33.54], [2.84, 7.64, 31.98], [0.28, 7.65, 31.98], [4.12, 0.98, 31.98], [1.57, 1.1, 30.41], [4.1, 2.46, 29.96], [4.15, 8.33, 29.43], [2.84, 1.65, 27.96], [0.16, 1.6, 27.95], [1.63, 8.42, 27.89], [4.08, 8.62, 26.07], [1.5, 1.13, 26.09]], "relaxed_positions_A": [[2.57, 4.45, 7.12], [0.01, 6.44, 8.05], [0.01, 2.44, 8.05], [2.57, 4.44, 9.24], [0.0, 8.88, 10.63], [2.57, 2.08, 11.73], [2.57, 6.81, 11.74], [0.0, 8.89, 12.74], [2.57, 4.44, 14.3], [0.0, 6.54, 15.36], [0.0, 2.35, 15.36], [2.57, 4.44, 16.41], [0.0, 0.0, 17.97], [2.57, 2.1, 19.05], [2.58, 6.76, 19.22], [5.14, 0.07, 20.07], [2.64, 4.99, 22.42], [0.21, 7.25, 22.9], [5.13, 2.65, 22.34], [2.51, 1.23, 24.18], [1.55, 6.9, 37.74], [2.82, 4.66, 36.2], [0.29, 4.66, 36.21], [4.12, 6.92, 36.2], [1.55, 6.89, 34.62], [1.55, 3.93, 34.1], [4.11, 5.41, 33.59], [0.26, 3.19, 32.03], [2.83, 3.2, 32.03], [1.54, 5.42, 32.03], [4.07, 5.24, 30.41], [1.57, 6.88, 29.97], [1.45, 4.05, 28.57], [0.42, 6.41, 27.83], [2.95, 6.3, 27.78], [4.04, 3.69, 27.83], [2.54, 4.17, 25.06], [4.56, 5.19, 26.19], [4.12, 2.46, 37.74], [0.25, 0.22, 36.2], [2.85, 0.22, 36.21], [1.55, 2.47, 36.2], [4.11, 2.45, 34.62], [4.11, 8.38, 34.1], [1.55, 0.97, 33.59], [2.83, 7.63, 32.03], [0.26, 7.64, 32.03], [4.11, 0.97, 32.03], [1.53, 1.16, 30.46], [4.08, 2.44, 29.97], [4.12, 8.31, 29.49], [2.83, 1.64, 27.98], [0.16, 1.6, 27.92], [1.63, 8.42, 27.91], [4.09, 8.62, 26.11], [1.55, 1.14, 26.09]], "largest_force_eV_per_A": 0.033}, "notes_on_the_results": {"warnings": ["The joined cell has rearranged, moving an atom of S in CsS by 3.2 Å and an atom of La in LaNi₂ by 1.6 Å, and another search could end elsewhere.", "The crystals have begun to react or mix, and the values include that. These atoms have lost at least half of their shortest bonds to their own crystal, and are bonded to the other: 1 S of CsS (from S to La) and 1 S of CsS (from S to Ni).", "The calculated cell of CsS differs in shape from its measured one by over 5%, so the fit and the strains may not be the real crystal's.", "Alone, the slab of LaNi₂ has rearranged, moving an atom of La by 3.2 Å. Its bare levels are that slab's, and the work is measured against it.", "The joined cell is the search's own, and wasn't started again from the lower bare film, so it may not be the lowest. A lower one would have a higher work, and could have another line-up and dipole.", "The comparison with measurements had each search's own bare slabs and joined cell, so it doesn't test a work that is found this way."], "why_null": "Values of work_of_separation_J_per_m2 that aren't known to be sound are left out."}, "run_times": ["structure search with the learned potential PET-MAD and D3 (56 atoms): 232 s on 16 vCPUs (AMD EPYC).", "r²SCAN+rVV10 potentials and edges of a bulk crystal in our DFT code (4 atoms): 5 s on 16 vCPUs (AMD EPYC).", "HSE06 band edges of a bulk crystal in our DFT code (4 atoms): 7 s on 16 vCPUs (AMD EPYC).", "r²SCAN+rVV10 relaxation of a slab in our DFT code, 3 runs (20 to 56 atoms): 35 to 339 s each on 16 vCPUs (AMD EPYC, Intel Xeon).", "r²SCAN+rVV10 single point of a slab in our DFT code, 3 runs (20 to 56 atoms): 25 to 254 s each on 16 vCPUs (AMD EPYC, Intel Xeon).", "r²SCAN+rVV10 relaxation of a slab in our DFT code, 2 runs (36 atoms): 140 to 184 s each on 16 vCPUs (AMD EPYC).", "r²SCAN+rVV10 single point of a slab in our DFT code, 2 runs (36 atoms): 178 to 190 s each on 16 vCPUs (AMD EPYC).", "r²SCAN+rVV10 relaxation of the film that starts from the table's slab in our DFT code (36 atoms): 176 s on 16 vCPUs (Intel Xeon).", "r²SCAN+rVV10 single point of the film that starts from the table's slab in our DFT code (36 atoms): 378 s on 16 vCPUs (Intel Xeon).", "HSE06 band edges of CsS, at listed points and over the zone, in our DFT code (4 atoms): 16 s on 16 vCPUs (AMD EPYC)."]}